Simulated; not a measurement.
{"formula": "NaGdTeS", "space_group": "R3m", "property": "magnetic ground state among collinear orders", "method": {"name": "r²SCAN+rVV10", "program": "dft", "known_error": "On compounds whose moments are Gd's in our tests, it told rightly whether a magnet has a net moment or is an antiferromagnet in 74 of 88, and gave a net moment to 14 of the 68 antiferromagnets. Its competing phases and elements may have used any of our builds. Put on one zero, their energies agreed within 0.13 meV per atom in nine of ten, but about one magnetic run in fifty ended in another state."}, "notes": ["The moments are spins alone, and a site's is that within a sphere whose radius is about 0.4 of its atom's shortest bond.", "The values with spin–orbit coupling rest on a further run, with no atom moved and the spins started along c. All the others leave it out.", "The gap in r²SCAN+rVV10 is typically 20 to 30% too narrow, by our tests.", "With spin–orbit coupling a gap in r²SCAN+rVV10 is usually too narrow, so it needn't be nearer the real one than the gap without.", "The nearest spins form triangles, whose three spins can't all be opposed. So a non-collinear order, which this search leaves out, may be lower."], "caution": "Some of these results are doubtful; see the notes after them.", "structure": {"cell": {"a": 4.206, "c": 21.102}, "sites": [["Na", "3a", 0, 0, 0], ["Gd", "3a", 0, 0, 0.4826], ["Te", "3a", 0, 0, 0.2388], ["S", "3a", 0, 0, 0.7498]], "relaxed_in": "r²SCAN+rVV10", "starting_structure": "a calculated one from the Open Quantum Materials Database"}, "values": {"magnetic_order": "antiferromagnetic", "kind_of_order_is_decided_in_this_method": true, "net_moment_μB_per_formula_unit": 0.0, "site_moments_μB": {"Gd": [6.98, -6.98]}, "with_spin_orbit": {"sizes_of_spin_moments_μB": {"Gd": 6.95}}, "without_it_on_the_same_k_points": {"sizes_of_spin_moments_μB": {"Gd": 6.98}}, "list_of_orders": [{"order": "the ground state's order (spins opposed in 2/3 of the Gd–Gd pairs at 4.21 Å, 1/3 at 7.29 Å and 1/3 at 7.44 Å)", "energy_meV_per_magnetic_atom": -1.3}, {"order": "spins opposed in 2/3 of the Gd–Gd pairs at 4.21 Å, 2/3 at 7.29 Å and 1/3 at 7.44 Å", "energy_meV_per_magnetic_atom": -1.2}, {"order": "spins opposed in 2/3 of the Gd–Gd pairs at 4.21 Å, 2/3 at 7.29 Å and 2/3 at 7.44 Å", "energy_meV_per_magnetic_atom": -1.2}, {"order": "spins opposed in none of the Gd–Gd pairs at 4.21 Å, none at 7.29 Å and all at 7.44 Å", "energy_meV_per_magnetic_atom": -0.1}, {"order": "parallel spins", "energy_meV_per_magnetic_atom": 0}]}, "ground_state": {"method": "r²SCAN+rVV10", "program": "dft", "energy_above_hull_meV_per_atom": 36}, "notes_on_the_results": {"notes": ["By their coarse meshes of k-points, the list's energies can be several meV off.", "Spins are opposed in 2/3 of the Gd–Gd pairs at 4.21 Å. The spins form (110) layers 2.1 Å apart, two up and two down.", "This is the lowest state found from five collinear starts. The list's distances and energies, per Gd, are from rougher runs with fewer k-points, on the structure relaxed from parallel spins. With the full k-points, and relaxed only where that promised a gain, this state lies 1.2 meV per Gd below parallel spins. Relaxing this order promised next to no gain, so its structure is the one to which the parallel start relaxed."]}}